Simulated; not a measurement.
{"formula": "Ba2PuHfO6", "space_group": "R-3", "property": "magnetic ground state among collinear orders", "method": {"name": "r²SCAN", "program": "dft", "known_error": "On compounds of Ce, Yb and the actinides in our tests, it told rightly whether a magnet has a net moment or is an antiferromagnet in 29 of 41, and gave moments to 30 of 43 that have no magnetic order."}, "notes": ["The moments are spins alone, and a site's is that within a sphere whose radius is about 0.4 of its atom's shortest bond.", "The values with spin–orbit coupling rest on a further run, with no atom moved and the spins started along c. All the others leave it out. A small change in an actinide's spin doesn't show that the coupling matters little.", "A partly filled 5f shell has several states in r²SCAN, and a calculation can end in one that is up to 0.1 eV per atom above the lowest, with another gap and another ranking of the magnetic orders.", "The moments on plutonium are the spins alone, without the orbital moment, which opposes the spin and is usually as large or larger. The real moments on plutonium, and their order, may be quite different, or they may vanish.", "r²SCAN puts the filled 5f levels of plutonium too high and the empty ones too low, so the real gap may be much wider than r²SCAN's, as it was by 1.5 to 2 eV in our tests of three dioxides."], "caution": "Some of these results are doubtful; see the notes after them.", "structure": {"cell": {"a": 6.062, "c": 14.739}, "sites": [["Ba", "6c", 0, 0, 0.2507], ["Pu", "3a", 0, 0, 0], ["Hf", "3b", 0, 0, 0.5], ["O", "18f", 0.0109, 0.4638, 0.248]], "relaxed_in": "r²SCAN", "starting_structure": "a calculated one from the Open Quantum Materials Database"}, "values": {"magnetic_order": "antiferromagnetic", "kind_of_order_is_decided_in_this_method": true, "net_moment_μB_per_formula_unit": 0.0, "site_moments_μB": {"Pu": [3.6, -3.6], "O": [0.03, -0.03]}, "with_spin_orbit": {"sizes_of_spin_moments_μB": {"Pu": 3.36}}, "without_it_on_the_same_k_points": {"sizes_of_spin_moments_μB": {"Pu": 3.6}}, "list_of_orders": [{"order": "the ground state's order (spins opposed in all of the Pu–Pu pairs at 6.03 Å and none at 6.06 Å)", "energy_meV_per_magnetic_atom": -2.5}, {"order": "spins opposed in 1/3 of the Pu–Pu pairs at 6.03 Å and 2/3 at 6.06 Å", "energy_meV_per_magnetic_atom": -2.3}, {"order": "parallel spins", "energy_meV_per_magnetic_atom": 0}, {"order": "spins opposed in 2/3 of the Pu–Pu pairs at 6.03 Å and 2/3 at 6.06 Å", "energy_meV_per_magnetic_atom": 0.7}]}, "ground_state": {"method": "r²SCAN", "program": "dft", "energy_above_hull_meV_per_atom": 23}, "notes_on_the_results": {"notes": ["By their coarse meshes of k-points, the list's energies can be several meV off.", "Spins are opposed in all of the Pu–Pu pairs at 6.03 Å and in none at 6.06 Å. The spins form alternating (001) layers, 4.9 Å apart. With its spins parallel, the net moment is 4.00 μB per formula unit, which counts the spin outside the spheres too.", "This is the lowest state found from four collinear starts. The list's distances and energies, per Pu, are from rougher runs with fewer k-points, on the structure relaxed from parallel spins. With the full k-points, and relaxed only where that promised a gain, this state lies 2.3 meV per Pu below parallel spins. Relaxing this order promised next to no gain, so its structure is the one to which the parallel start relaxed."]}}